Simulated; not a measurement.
{"formula": "ScMgZn17", "space_group": "R3m", "property": "orbital make-up of the electronic states", "method": {"name": "r²SCAN, with Löwdin's projections of the states", "program": "our DFT code", "known_error": "In our tests on 61 crystals, our DFT code and VASP agreed within 0.05 eV on a centre and 1 point on a share nine times in ten, but another choice of orbitals often changes a share by 10 to 60% of itself, and typically moves a centre by 0.1 eV, or by 0.3 for an early metal's d and 0.7 for a metal's p."}, "notes": ["Our DFT code projects the states on free atoms' orbitals, made orthogonal by Löwdin's method, and our own script averages over energy, so counts and shares are approximate.", "A shell's centre is the mean energy of the middle 80% of its filled states, over all its element's atoms, and its marks are the means around their 10% and 90% points. Its count includes its share of the bonds, so a formally empty shell has one too.", "In our tests against measurement (in arXiv:1505.05245 and arXiv:2007.11150), r²SCAN put the d states of Zn and Cd 1.6 to 3.2 eV too high.", "Energies are from the Fermi level, and states are counted down to −17 eV. A shell may have gaps between its marks, so its centre is a mean and needn't be a level. Weight in a distant band can pull a mark far out, and the centre too.", "Densities of states are of both spins, and are converged to about 5%, except beside narrow peaks and in dips. Those at the Fermi level are averaged over about 0.1 eV, so beside a steep edge they take in its tail.", "The d shell of Sc is wide enough to take in part of the neighbours' states, so its weight in the filled states and at the Fermi level can be too high."], "caution": "Some of these results are doubtful; see the notes after them.", "structure": {"cell": {"a": 8.748, "c": 12.951}, "sites": [["Sc", "3a", 0, 0, -0.0004], ["Mg", "3a", 0, 0, 0.3023], ["Zn", "3a", 0, 0, 0.5632], ["Zn", "3a", 0, 0, 0.7662], ["Zn", "9b", 0.1612, 0.8388, 0.1508], ["Zn", "9b", 0.1684, 0.8316, 0.5012], ["Zn", "9b", 0.1691, 0.8309, 0.8443], ["Zn", "18c", 0.0298, 0.3608, 0.3322]], "relaxed_in": "r²SCAN", "starting_structure": "a calculated one from the Alexandria database"}, "values": {"filled_shells": {"Sc 3d": {"electrons_per_atom": 2.4, "centre_eV": -1.59, "lower_mark_eV": -5.6, "upper_mark_eV": -0.3}, "Zn 3d": {"electrons_per_atom": 10.0, "centre_eV": -7.98, "lower_mark_eV": -8.7, "upper_mark_eV": -7.4}}, "states_at_the_fermi_level_per_eV_per_atom": 0.23, "mean_states_per_eV_per_atom_in_ranges_from_the_fermi_level": {"−1.5 to 0 eV": 0.28, "−0.3 to 0 eV": 0.23, "0 to 0.3 eV": 0.26, "0 to 1.5 eV": 0.25}, "shares_at_the_fermi_level_percent": {"Sc 3d": 18, "Zn 3d": 2, "the rest": 79}, "states_at_the_fermi_level_per_eV_per_atom_of_its_element": {"Sc 3d": 0.8, "Zn 3d": 0.006}}, "ground_state": {"method": "r²SCAN", "program": "our DFT code", "energy_above_hull_meV_per_atom": 22, "magnetic_order": "none"}, "notes_on_the_results": {"notes": ["Within 1.5 eV of the Fermi level the density of states, per eV and atom and averaged over about 0.1 eV, is highest (0.33) at −0.35 eV. Within 1.5 eV of the Fermi level it is lowest (0.18) at +0.35 eV.", "The rest of the states lies in shells that aren't named, such as most elements' outer s, or in no orbital, as between the atoms. At the Fermi level it is so large that the named shells are a poor description. Most metals' empty p shells aren't projected on, so their neighbours' counts and shares take in part of that weight."]}, "run_times": {"this_property": ["Our DFT code, r²SCAN single point with density of states (19 atoms, 6×6×6 k-mesh, 10×10×10 k-mesh for the density of states): 51 s on 16 vCPUs (AMD EPYC)."]}}